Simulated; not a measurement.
{"formula": "Ba2ZnMoN4", "space_group": "Pmmn", "property": "electric field gradients and quadrupole couplings", "method": {"name": "r²SCAN", "program": "dft", "known_error": "In our tests on 74 crystals, 83 quadrupole couplings of various elements lay typically 10% from the measured ones, and within 25% four times in five, though small ones can be far off."}, "notes": ["The gradients are for atoms at rest. Vzz is the tensor's principal value of largest size. A coupling is the size of eQVzz/h, for the isotope's tabulated quadrupole moment Q (Stone, IAEA, INDC(NDS)-0833, 2021). A site's number counts its element's sites in the structure's order.", "The remaining notes are on the crystal's structure and ground state.", "The gap in r²SCAN is typically 20 to 30% too narrow, by our tests."], "caution": "Some of these results are doubtful; see the notes after them.", "values": {"sites": {"Ba": {"Vzz_1e21_V_per_m2": 24.8, "asymmetry": 0.26, "isotope": "137Ba", "quadrupole_coupling_size_MHz": 142, "highest_NQR_line_MHz": 71.7}, "Zn": {"Vzz_1e21_V_per_m2": -1.65, "asymmetry": 0.03, "isotope": "67Zn", "quadrupole_coupling_size_MHz": 4.88, "highest_NQR_line_MHz": 1.46}, "Mo": {"Vzz_1e21_V_per_m2": -8.98, "asymmetry": 0.43, "isotope": "95Mo", "quadrupole_coupling_size_MHz": 4.78, "highest_NQR_line_MHz": 1.39}, "N1": {"Vzz_1e21_V_per_m2": 2.67, "asymmetry": 0.97, "Vzz_axis": "at 48° to its shortest bond (to Mo)", "isotope": "14N", "quadrupole_coupling_size_MHz": 1.32, "highest_NQR_line_MHz": 1.31}, "N2": {"Vzz_1e21_V_per_m2": -1.38, "asymmetry": 0.99, "isotope": "14N", "quadrupole_coupling_size_MHz": 0.681, "highest_NQR_line_MHz": 0.681}}}, "structure": {"origin_choice": 2, "cell": {"a": 6, "b": 7.089, "c": 6.535}, "sites": [["Ba", "4e", 0.25, 0.5018, 0.2431], ["Zn", "2a", 0.25, 0.25, 0.6925], ["Mo", "2b", 0.25, 0.75, 0.6832], ["N", "4e", 0.25, 0.5206, 0.8311], ["N", "4f", 0.5054, 0.25, 0.4866]], "relaxed_in": "r²SCAN", "starting_structure": "a calculated one from the Alexandria database"}, "ground_state": {"method": "r²SCAN", "program": "dft", "energy_above_hull_meV_per_atom": 23, "magnetic_order": "none"}, "notes_on_the_results": {"notes": ["By Löwdin's projections, N1's p orbital along the axis of Vzz holds 1.39 electrons, and the two across it 1.43 each on average; N2's p orbital along the axis of Vzz holds 1.44 electrons, and the two across it 1.39 each on average. These counts move charge from anions to cations, so they compare only between sites with like neighbours, and to about 0.03 electron. In our tests an imbalance of under 0.2 electron followed the gradient poorly.", "Where the asymmetry is near 1, Vzz's sign and axis say little."]}, "run_times": {"this_property": ["r²SCAN single point with electric field gradients (16 atoms, 150 k-points): 23 s on 4 vCPUs (AMD EPYC).", "r²SCAN single point (16 atoms, 150 k-points): 29 s on 4 vCPUs (AMD EPYC).", "Together these used 3.5 vCPU-minutes."]}}